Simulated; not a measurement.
{"formula": "CuAu2F6", "space_group": "C2/c", "property": "a calculation that gave no result", "of": {"calculation": "magnetocrystalline anisotropy", "settings": {"functional": "r2SCAN", "self-consistent": false}}, "method": {"name": "magnetocrystalline anisotropy, for the crystal as relaxed in r²SCAN", "program": "dft"}, "notes": ["The remaining notes are on the crystal's structure and ground state.", "r²SCAN can choose the wrong magnetic order, or give one to a crystal that really has none."], "caution": "The crystal's structure or ground state is in some doubt; see the notes after the results.", "structure": {"cell": {"a": 9.628, "b": 10.888, "c": 5.513, "beta": 114.1}, "sites": [["Cu", "4e", 0, 0.071, 0.25], ["Au", "8f", 0.1371, 0.3906, 0.2782], ["F", "8f", 0.1144, 0.0705, 0.6222], ["F", "8f", 0.1356, 0.2118, 0.2289], ["F", "8f", 0.1469, 0.4335, 0.8212]], "relaxed_in": "r²SCAN", "starting_structure": "a calculated one from the Alexandria database"}, "ground_state": {"method": "r²SCAN", "program": "dft", "energy_above_hull_meV_per_atom": 76, "magnetic_order": "antiferromagnetic"}, "notes_on_the_results": {"notes": ["The anisotropy is not settled, since second variation couldn't be solved, and self-consistent runs alone aren't made for an order of so low a symmetry. The finest k-mesh has 36 points, with a smearing of 0.05 eV.", "The remaining notes are on the crystal's structure and ground state.", "Without a U, the gap in r²SCAN of a compound with moments on an open d shell can be several times too narrow."]}, "run_times": {"this_calculation": ["r²SCAN single point with force-theorem magnetic anisotropy, stopped by an error (18 atoms, 36 k-points, spin-polarised): 49 s on 16 vCPUs (AMD EPYC).", "r²SCAN single point (18 atoms, 36 k-points, spin-polarised): 71 s on 4 vCPUs (AMD EPYC).", "pymatgen, Ewald sums of magnetic dipoles: 2 s on 4 vCPUs (AMD EPYC).", "Together these used 18 vCPU-minutes."]}}